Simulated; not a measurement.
{"formula": "ZnIn4Ga", "space_group": "I422", "property": "optical response and colour of a metal", "method": {"name": "r²SCAN", "program": "dft", "known_error": "In our tests on 21 metals, its reflectance near 633 nm missed the measured one by 4 percentage points in the median, but by 19 to 28 in copper, TiN and AuAl₂, and in an earlier test by 38 in VN."}, "notes": ["The spectrum is that of independent particles, without local fields or spin–orbit coupling. The free electrons' damping isn't calculated, but taken as 0.1 eV. The transitions between bands are smeared by 0.1 eV, and their lifetimes, which would smooth peaks and dips, are left out.", "A reflectance is a flat surface's at normal incidence, and the colour is that of its mirror reflection in daylight. They and ε are means over polarisations. The film is free-standing and has that mean ε, and the sunlight is AM1.5G. The sphere is far smaller than the wavelength, and a value for a range is a mean over photon energy.", "The lowest plasmon is taken as the first energy at which ε₁ rises through zero with an ε₂ under 2, or under 5 if that zero is sharp. The strongest peak of energy loss can lie far higher. Over 8 eV ε₁ often grazes zero, so the plasmon can be many eV wide, and another zero could have counted. Its energy hasn't been tested against measurement."], "values": {"unscreened_plasma_energy_of_free_electrons_eV": 8.42, "polarisation_of_plasmon_and_onset": "none, as they are those of the mean ε", "lowest_plasmon_eV": 11.51, "interband_onset_eV": null, "reflectance_percent": {"450 nm": 89, "550 nm": 89, "633 nm": 89, "650 nm": 89}, "permittivity_at_633_nm": {"ε1": -43, "ε2": 19}, "interband_ε2": {"0.5 eV": 279, "0.75 eV": 127, "1 eV": 69, "1.25 eV": 49, "1.5 eV": 35, "2 eV": 17, "3 eV": 5.3, "5 eV": 1.0}, "plasmonic_quality_−ε1/ε2_at_633_nm": 2.3, "colour_CIELAB": {"L*": 96, "a*": 0, "b*": 0, "C*": 0}, "sunlight_absorbed_by_an_opaque_piece_percent": 10, "daylight_through_a_10_nm_film_percent": 12, "width_of_hyperbolic_range_eV": 0.0, "absorption_of_a_small_sphere_in_water_um2_per_um3": {"400 to 700 nm": 3.6, "700 to 1350 nm": 0.96}, "mean_interband_ε2_from_800_to_2500_nm": 94}, "structure": {"cell": {"a": 7.047, "c": 5.557}, "sites": [["Zn", "2a", 0, 0, 0], ["In", "8j", 0.1552, 0.6552, 0.25], ["Ga", "2b", 0, 0, 0.5]], "relaxed_in": "r²SCAN", "starting_structure": "a calculated one from the Alexandria database"}, "ground_state": {"method": "r²SCAN", "program": "dft", "energy_above_hull_meV_per_atom": 59, "magnetic_order": "none"}, "notes_on_the_results": {"notes": ["The free electrons' plasma energy is 8.42 eV (8.4 across c and 8.5 along c). With the transitions between bands, the lowest plasmon lies at 11.51 eV, where the mean ε₁ rises through zero and ε₂, with the free electrons' part, is 0.15.", "The mean ε₂ of the transitions between bands is already over 1 at 0.3 eV, the lowest energy that is looked at, so no onset is given. A clear window, in which it stays under 1 just above the plasmon, is looked for only where the plasmon lies under 5 eV.", "At 633 nm, depending on the polarisation, it reflects 88% across c and 91% along c, a contrast of 3 points.", "The absorption of a small sphere of it in water has no strong, clear peak between 0.5 and 5 eV, but rises to 59 μm² per μm³ by 5 eV. The sphere's plasmon needs ε₁ near −3.5 and a small ε₂."]}, "run_times": {"this_property": ["r²SCAN single point with independent-particle optics (6 atoms, 8×8×8 k-mesh, 82 bands, k·p interpolation between the k-points): 74 s on 4 vCPUs (AMD EPYC)."]}}